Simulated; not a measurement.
{"subject": "a clean grain boundary", "material": "Nb (bcc)", "boundary": "Σ33 (554)[1-10] symmetric tilt boundary", "method": "Plane-wave PAW DFT in our DFT code, at 0 K, without vibrations or spin–orbit coupling. The cell is a periodic bicrystal of 62 atoms, with two equivalent boundaries about 13 Å apart. r²SCAN relaxed its atoms (to 0.01 eV/Å, from a shaken start in place of the program's test for saddles) and its third vector, with the other two held at r²SCAN's bulk lattice. The boundary's energy is the bicrystal's excess over the perfect crystal, on the same k-points in the plane. The work of separation is the energy to part one boundary into two faces in the same repeat, so it has no plastic work and no larger reconstruction. The faces are as the cut leaves them, and may keep part of the boundary. r²SCAN relaxed the faces on a coarser mesh, and their energy is on the bicrystal's. The values in PBEsol and RPBE are single points on r²SCAN's structures, scaled evenly to each method's own bulk volume. The bicrystal's mesh has 80 k-points, a Gaussian smearing of 0.15 eV is extrapolated to none, and the smooth cutoff's middle is 450 eV in r²SCAN, 450 eV in PBEsol and 450 eV in RPBE. The search for lower electronic states was on for these energies.", "search": "Potentials only proposed the structures. 1,920 trials, many with annealing, varied the grains' slide and the boundary's number of atoms, in repeats of up to 2 coincidence cells. Most ran on the learned potential NEP89, and the learned potential PET-MAD ranked the best. The first two searches, which were independent, ended on the same energy. r²SCAN relaxed 7 candidates, and this is the lowest that ended soundly, or the simplest within 0.003 J/m² plus 0.7% of it. The cut is the weakest that the potential found among 48 flat and wavy ones, with the two weakest compared in r²SCAN.", "lab_check": "This sort missed its lab check, of clean boundaries in metals. The median of three of our higher-energy boundaries stood for a polycrystal. The energies were measured hot, and ours are at 0 K. Works of separation are unchecked.", "our_tests": "These are of samples from all our crystals. Of 62 boundaries searched again, about three times as long and from other seeds, 4 fell by 3 to 5% in energy and no other by over 1%. In 30, grains 1.7 times as thick changed the energy by 1.3% on average (at most 6.5%), and the excess volume by 0.03 Å (10% of its mean). Relaxing 13 again, with no symmetry and the program's own tolerances and test for saddles, left 12 within 0.5%, while one grain of the other transformed. On six, VASP's r²SCAN was within 3% of our DFT code's in the work of separation, and in the energy within 4%, or 0.003 J/m² for a twin of 0.02.", "geometry": {"relation": "The upper grain is the lower one turned by 180° about the boundary's normal.", "disorientation_deg": 59.0, "lower_grain's_directions": {"x": "[1-10]", "y": "[22-5]"}, "r²SCAN_lattice_constants_A": [3.303, 3.303, 3.303], "in_series": ["symmetric tilt about [1-10], at 121.0° (the tilt angle, which is 0° on (001))"]}, "boundary_energy_J_m2": {"r²SCAN": 1.257, "PBEsol": 1.34, "RPBE": 1.202}, "work_of_separation_J_m2": {"r²SCAN": 3.77, "PBEsol": 3.95, "RPBE": 3.22}, "agreement": "The methods agree on the sign of the boundary's energy, and span 11% of r²SCAN's value. The methods agree on the sign of the work of separation, and span 19% of r²SCAN's value.", "r²SCAN_plain_faces": {"about": "r²SCAN relaxed the perfect crystal's slab, 14 Å thick or more and in its smallest repeat, at the flat cut on this plane that the potential found weakest. Where the grains' planes differ, it's the mean of their two slabs. The work to those faces is the work of that cleaving less the boundary's energy.", "work_of_cleaving_the_perfect_crystal_J_m2": 5.05, "work_of_separation_to_those_faces_J_m2": 3.79}, "r²SCAN_form": {"about": "A bond joins atoms within 3.99 Å. An atom is disturbed if its nearest shells, of twelve or more atoms, lie, as a root mean square, over a tenth of the shortest bond from their places in either grain. A hole's radius is the distance from its middle to the nearest nucleus. Counts are for one boundary.", "excess_volume_A3_per_A2": 0.1, "repeat_in_coincidence_cells": 1, "repeat's_area_A2": 44.3, "the_boundary's_plane_is": "no mirror or glide plane", "disturbed_atoms_per_nm2": 27.1, "net_bonds_missing_per_nm2": 4.5, "bonds_cut_in_separation_per_nm2": 58.7, "shortest_distances_A": {"bicrystal": {"Nb–Nb": 2.47}, "bulk": {"Nb–Nb": 2.86}}, "roomiest_hole's_radius_A": {"bicrystal": 2.13, "bulk": 1.85}}, "r²SCAN_sites": {"about": "The 12 most disturbed of the boundary's unlike sites, and then the bulk's.", "columns": ["element", "height_over_the_boundary_A", "in_each_repeat", "bonds", "shortest_bond_A", "mean_bond_A", "voronoi_volume_A3", "bader_charge_e"], "rows": [["Nb", -0.23, 1, 12, 2.47, 2.96, 16.9, -0.26], ["Nb", -0.4, 1, 12, 2.66, 2.95, 17.6, -0.16], ["Nb", -1.79, 1, 12, 2.58, 2.94, 17.3, -0.18], ["Nb", 1.11, 1, 14, 2.75, 3.1, 19.3, 0.16], ["Nb", -0.37, 1, 16, 2.81, 3.19, 19.6, 0.19], ["Nb", 2.17, 1, 13, 2.47, 3.0, 16.9, -0.18], ["Nb", -0.9, 1, 14, 2.71, 3.14, 19.3, -0.02], ["Nb", 2.24, 1, 12, 2.66, 2.97, 17.9, -0.14], ["Nb", 0.77, 1, 14, 2.58, 3.09, 17.5, -0.11], ["Nb", 1.25, 1, 14, 2.82, 3.11, 19.6, 0.12], ["Nb", -2.12, 1, 16, 2.78, 3.21, 19.2, 0.12], ["Nb", 2.93, 1, 15, 2.79, 3.17, 19.4, 0.09], ["Nb", "bulk", null, 14, 2.86, 3.05, 18.0, 0.0]]}, "r²SCAN_other_forms": [{"repeat_in_coincidence_cells": 2, "boundary_energy_J_m2": 1.298, "excess_volume_A3_per_A2": 0.12}, {"repeat_in_coincidence_cells": 2, "boundary_energy_J_m2": 1.308, "excess_volume_A3_per_A2": 0.14}], "r²SCAN_structure": {"about": "The relaxed bicrystal, in Cartesian Å. One boundary lies at z = 12.70, and the other at about 0.", "cell": [[4.672, 0.0, 0.0], [-2.336, 9.488, 0.0], [0.0, 0.0, 25.408]], "atoms": ["Nb 2.34 4.53 0.77", "Nb 0.00 8.60 1.11", "Nb 0.00 3.03 1.25", "Nb 2.34 6.95 2.17", "Nb 2.34 1.62 2.24", "Nb 0.00 5.55 2.73", "Nb 0.00 0.14 2.93", "Nb 2.34 4.10 3.51", "Nb 0.00 8.21 3.90", "Nb 0.00 2.66 4.27", "Nb 2.34 6.72 4.79", "Nb 2.34 1.24 5.07", "Nb 0.00 5.27 5.55", "Nb 2.34 9.33 5.92", "Nb 2.34 3.80 6.33", "Nb 0.00 7.89 6.75", "Nb 0.00 2.37 7.14", "Nb 2.34 6.46 7.57", "Nb 2.34 0.92 7.95", "Nb 0.00 5.00 8.29", "Nb 2.34 9.00 8.81", "Nb 2.34 3.52 9.20", "Nb 0.00 7.59 9.60", "Nb 0.00 2.08 9.88", "Nb 2.34 6.19 10.58", "Nb 2.34 0.68 10.88", "Nb 0.00 4.72 10.91", "Nb 2.34 8.76 11.80", "Nb 0.00 7.48 12.31", "Nb 2.34 3.50 12.33", "Nb 0.00 1.94 12.48", "Nb 0.00 4.95 13.48", "Nb 2.34 0.89 13.81", "Nb 2.34 6.46 13.95", "Nb 0.00 2.54 14.87", "Nb 0.00 7.87 14.94", "Nb 2.34 3.94 15.44", "Nb 2.34 9.34 15.63", "Nb 0.00 5.39 16.21", "Nb 2.34 1.28 16.60", "Nb 2.34 6.83 16.98", "Nb 0.00 2.77 17.49", "Nb 0.00 8.25 17.77", "Nb 2.34 4.22 18.26", "Nb 0.00 0.15 18.62", "Nb 0.00 5.69 19.04", "Nb 2.34 1.60 19.45", "Nb 2.34 7.12 19.85", "Nb 0.00 3.03 20.28", "Nb 0.00 8.56 20.65", "Nb 2.34 4.49 21.00", "Nb 0.00 0.49 21.52", "Nb 0.00 5.97 21.90", "Nb 2.34 1.90 22.30", "Nb 2.34 7.41 22.59", "Nb 0.00 3.30 23.28", "Nb 0.00 8.80 23.59", "Nb 2.34 4.77 23.61", "Nb 0.00 0.73 24.51", "Nb 2.34 2.01 25.01", "Nb 0.00 5.99 25.03", "Nb 2.34 7.55 25.18"]}, "run_times": ["search for the boundary's low forms, on the learned potential NEP89 (in LAMMPS) and the learned potential PET-MAD, 2 runs: 264 to 727 s each on 16 vCPUs (Intel Xeon).", "r²SCAN relaxation of the bulk, in our DFT code (1 atoms): 16 s on 16 vCPUs (AMD EPYC).", "r²SCAN relaxation of one form of the boundary, with single points of it and of the perfect crystal, in our DFT code, 7 runs (62 to 124 atoms): 208 to 2,094 s each on 16 vCPUs (AMD EPYC, AMD EPYC 9755, Intel Xeon, Intel Xeon 6975P-C).", "r²SCAN single points of the bicrystal and the perfect crystal, in our DFT code (62 atoms): 901 s on 16 vCPUs (Intel Xeon).", "search for the weakest cut, on the learned potential PET-MAD (62 atoms): 64 s on 16 vCPUs (AMD EPYC).", "r²SCAN relaxation and single point of the cleaved cell, in our DFT code, 3 runs (35 to 62 atoms): 552 to 1,732 s each on 16 vCPUs (AMD EPYC, Intel Xeon).", "PBEsol relaxation of the bulk, in our DFT code (1 atoms): 12 s on 16 vCPUs (AMD EPYC).", "PBEsol single points of the bicrystal and the perfect crystal, in our DFT code (62 atoms): 591 s on 16 vCPUs (Intel Xeon).", "PBEsol single point of the cleaved cell, in our DFT code (62 atoms): 500 s on 16 vCPUs (AMD EPYC).", "RPBE relaxation of the bulk, in our DFT code (1 atoms): 12 s on 16 vCPUs (AMD EPYC).", "RPBE single points of the bicrystal and the perfect crystal, in our DFT code (62 atoms): 323 s on 16 vCPUs (AMD EPYC).", "RPBE single point of the cleaved cell, in our DFT code (62 atoms): 451 s on 16 vCPUs (Intel Xeon).", "r²SCAN single points of the bicrystal and the perfect crystal, in our DFT code, 2 runs (122 atoms): 1,538 to 1,612 s each on 32 vCPUs (AMD EPYC, Intel Xeon).", "search for the perfect crystal's weakest flat cut, on the learned potential PET-MAD (35 atoms): 30 s on 8 vCPUs (AMD EPYC)."]}